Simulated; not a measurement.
{"formula": "Sc6AgZn3", "space_group": "P2_1/m", "property": "Bader charges", "method": {"name": "r²SCAN, with Bader's analysis of the density", "program": "our DFT code", "known_error": "In our tests on over 100 crystals, our DFT code's and VASP's mean charges of an element differed by 0.01 e in the median, and by about 0.3 e at most, in perchlorates, where our DFT code's match a calculation with all the electrons."}, "notes": ["Sites are numbered by element in the order of the structure's list, and are given only where an element's atoms differ by 0.05 e or more.", "A Bader charge is not an oxidation state: in a salt it's usually smaller, and in an alloy it also counts how the atoms share the space.", "Our own script averages the atoms' charges, and gives any maximum of the density on a bond between two like atoms of a non-metal or metalloid to those atoms.", "Electrons between the atoms, as in an electride, count as an atom's unless the density has a maximum there."], "values": {"mean_charges_e": {"Sc": 1.32, "Ag": -2.36, "Zn": -1.85}, "charges_of_unlike_sites_e": {"Sc1": 1.37, "Sc2": 1.42, "Sc3": 1.13, "Sc4": 1.22, "Sc5": 1.41, "Sc6": 1.36, "Zn1": -1.61, "Zn2": -2.25, "Zn3": -1.69}, "mean_basin_volumes_Å3": {"Sc": 13.6, "Ag": 33.6, "Zn": 28.6}}, "structure": {"cell": {"a": 8.483, "b": 4.724, "c": 10.532, "beta": 108.04}, "sites": [["Sc", "2e", 0.0262, 0.25, 0.4032], ["Sc", "2e", 0.2445, 0.25, 0.0044], ["Sc", "2e", 0.3732, 0.25, 0.3363], ["Sc", "2e", 0.3795, 0.25, 0.617], ["Sc", "2e", 0.6548, 0.25, 0.1791], ["Sc", "2e", 0.8532, 0.25, 0.8196], ["Ag", "2e", 0.5575, 0.25, 0.8813], ["Zn", "2e", 0.1248, 0.25, 0.7237], ["Zn", "2e", 0.7282, 0.25, 0.5278], ["Zn", "2e", 0.9663, 0.25, 0.1191]], "relaxed_in": "r²SCAN", "starting_structure": "a calculated one from the Alexandria database"}, "ground_state": {"method": "r²SCAN", "program": "our DFT code", "energy_above_hull_meV_per_atom": 64, "magnetic_order": "none"}, "run_times": {"this_property": ["Our DFT code, r²SCAN single point with Bader charges (20 atoms, 240 k-points): 42 s on 16 vCPUs (Intel Xeon)."]}}